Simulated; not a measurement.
{"series": "Ir(cyclo[CH2CH2CHCHCH2CHCHCH])* → Ir* + cyclo[CH2CH2CHCHCH2CHCHCH]*, on the clean faces of conductors", "what_changes": "the face", "about": "These values are gathered from the members' own records, and the series may have further members that aren't given here. A pair of members is compared in the methods that have both. The methods disagree on it if two put it in opposite orders, each by more than any stated margin, and it's otherwise too close to tell if one is within that margin. Signs are counted likewise. A percentage is null where the mean size is within the margin. Agreement between methods doesn't show that they're right.", "quantities": [{"quantity": "the reaction's energy, in eV", "methods_and_checks": ["Plane-wave PAW DFT. rev-vdW-DF2 made the structures and vibrations, from starts that learned potentials proposed, and r²SCAN+rVV10, optB88-vdW and RPBE are single points on those structures. optB88-vdW is close kin to rev-vdW-DF2, so their agreement shows little, and RPBE has no dispersion, so it binds large fragments too weakly. A star marks what is adsorbed. Each fragment is alone in its cell on a clean face, where a film that grows is crowded and rough. Energies are electronic, with no zero-point energy unless they say so. Against 9 binding energies of H, O and small molecules on Ru, Rh and Ir, derived from measurements, the mean absolute error was 0.33 eV (29% of the mean size) in rev-vdW-DF2, 0.49 (43%) in r²SCAN+rVV10, 0.33 (29%) in optB88-vdW and 0.29 (25%) in RPBE. In rev-vdW-DF2, all of them were too strong. RPBE's error is mostly that of NH₃ and two alkanes, which it binds too weakly or not at all. In rev-vdW-DF2, 7 differences between them of over 0.2 eV (0.61 on average) were 25% off, and 100% had the right sign. So rev-vdW-DF2 missed our pass mark (0.2 eV and 25%, with differences under 50% off and 85% right in sign). Trends between faces are barely tested. No measured case had a halogen, a precursor or a large ligand, or was on Mo or a compound. In all 26 whole reactions that were checked against tabulated enthalpies (of metal halides, carbonyls and RuO₄), all four methods put the way from the gaseous precursor to the film too far uphill, by a mean 1.6 to 1.9 eV a molecule (47% to 57% of the mean size). Their spread doesn't show this error, and how it's shared among the steps is unknown."], "members": [{"member": "Ir(100)", "rev-vdW-DF2": -0.16, "r²SCAN+rVV10": -0.24, "optB88-vdW": -0.14, "RPBE": 0.48}, {"member": "IrAl(110)", "rev-vdW-DF2": 1.15, "r²SCAN+rVV10": 1.11, "optB88-vdW": 1.23, "RPBE": 1.71}], "agreement": {"margin": 0.05, "all methods but RPBE": {"on_each_member's_sign": {"agree": 2, "disagree": 0}, "on_each_pair's_order": {"agree": 1, "disagree": 0}}, "all methods": {"on_each_member's_sign": {"agree": 1, "disagree": 1}, "on_each_pair's_order": {"agree": 1, "disagree": 0}}, "r²SCAN+rVV10 against rev-vdW-DF2": {"on_each_member's_sign": {"agree": 2, "disagree": 0}, "on_each_pair's_order": {"agree": 1, "disagree": 0}, "mean_difference": -0.06, "mean_absolute_difference_as_percent_of_the_mean_size": 9.2, "mean_absolute_difference_in_changes_between_members_as_percent_of_their_mean_size": 3.1}, "optB88-vdW against rev-vdW-DF2": {"on_each_member's_sign": {"agree": 2, "disagree": 0}, "on_each_pair's_order": {"agree": 1, "disagree": 0}, "mean_difference": 0.05, "mean_absolute_difference_as_percent_of_the_mean_size": 7.6, "mean_absolute_difference_in_changes_between_members_as_percent_of_their_mean_size": 4.6}, "RPBE against rev-vdW-DF2": {"on_each_member's_sign": {"agree": 1, "disagree": 1}, "on_each_pair's_order": {"agree": 1, "disagree": 0}, "mean_difference": 0.6, "mean_absolute_difference_as_percent_of_the_mean_size": 91.6, "mean_absolute_difference_in_changes_between_members_as_percent_of_their_mean_size": 6.1}}}, {"quantity": "the barrier, as the rise from the reactants to the highest of them, the top and the products, in eV", "methods_and_checks": ["Plane-wave PAW DFT. rev-vdW-DF2 made the structures and vibrations, from starts that learned potentials proposed, and r²SCAN+rVV10, optB88-vdW and RPBE are single points on those structures. optB88-vdW is close kin to rev-vdW-DF2, so their agreement shows little, and RPBE has no dispersion, so it binds large fragments too weakly. A star marks what is adsorbed. Each fragment is alone in its cell on a clean face, where a film that grows is crowded and rough. Energies are electronic, with no zero-point energy unless they say so. Against 15 barriers of small molecules on Ru, Rh, Ir and NiAl, derived from measurements (three are those of functionals that match molecular beams, one of them RPBE), the mean absolute error was 0.41 eV (46% of the mean size) in rev-vdW-DF2, 0.50 (55%) in r²SCAN+rVV10, 0.35 (39%) in optB88-vdW and 0.16 (18%) in RPBE. On average rev-vdW-DF2 put the 7 from the gas 0.56 eV (77%) too low, the 5 splittings on the surface 0.29 eV (31%) too low and the 3 recombinations 0.28 eV (22%) too high. In rev-vdW-DF2, 29 differences between them of over 0.2 eV (0.87 on average) were 58% off, and 86% had the right sign. So rev-vdW-DF2 missed our pass mark (0.2 eV and 25%, with differences under 50% off and 85% right in sign). RPBE met it. Trends between faces are barely tested. No measured case had a halogen, a precursor or a large ligand, or was on Mo or a silicide. In all 26 whole reactions that were checked against tabulated enthalpies (of metal halides, carbonyls and RuO₄), all four methods put the way from the gaseous precursor to the film too far uphill, by a mean 1.6 to 1.9 eV a molecule (47% to 57% of the mean size). Their spread doesn't show this error, and how it's shared among the steps is unknown."], "members": [{"member": "Ir(100)", "note": "The reactants are still whole on both sides of this saddle, so it only changes how they're bound.", "rev-vdW-DF2": 1.08, "r²SCAN+rVV10": 1.09, "optB88-vdW": 1.04, "RPBE": 1.43}, {"member": "IrAl(110)", "rev-vdW-DF2": 2.61, "r²SCAN+rVV10": 2.7, "optB88-vdW": 2.54, "RPBE": 2.89}], "agreement": {"margin": 0.05, "all methods but RPBE": {"on_each_member's_sign": {"agree": 2, "disagree": 0}, "on_each_pair's_order": {"agree": 1, "disagree": 0}}, "all methods": {"on_each_member's_sign": {"agree": 2, "disagree": 0}, "on_each_pair's_order": {"agree": 1, "disagree": 0}}, "r²SCAN+rVV10 against rev-vdW-DF2": {"on_each_member's_sign": {"agree": 2, "disagree": 0}, "on_each_pair's_order": {"agree": 1, "disagree": 0}, "mean_difference": 0.05, "mean_absolute_difference_as_percent_of_the_mean_size": 2.7, "mean_absolute_difference_in_changes_between_members_as_percent_of_their_mean_size": 5.2}, "optB88-vdW against rev-vdW-DF2": {"on_each_member's_sign": {"agree": 2, "disagree": 0}, "on_each_pair's_order": {"agree": 1, "disagree": 0}, "mean_difference": -0.055, "mean_absolute_difference_as_percent_of_the_mean_size": 3.0, "mean_absolute_difference_in_changes_between_members_as_percent_of_their_mean_size": 2.0}, "RPBE against rev-vdW-DF2": {"on_each_member's_sign": {"agree": 2, "disagree": 0}, "on_each_pair's_order": {"agree": 1, "disagree": 0}, "mean_difference": 0.315, "mean_absolute_difference_as_percent_of_the_mean_size": 17.1, "mean_absolute_difference_in_changes_between_members_as_percent_of_their_mean_size": 4.6}}}]}